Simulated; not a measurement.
{"material": "amorphous Ni₆₉Si₃₁", "family": "amorphous metals", "design": {"base": "Ni", "second": "Si", "second_percent": 31, "third": null, "third_percent": 0, "fourth": null, "fourth_percent": 0}, "nominal_atomic_percent": {"Ni": 69.0, "Si": 31.0}, "method": "The learned potential PET-MAD-S 1.6 cooled 6 melts of about 100 atoms (starting temperature 1800 to 1900 K) at 19 to 21 K/ps, with its pressure corrected to DFT's, to 45% of their starting temperature, and then to 300 K in a few ps. r²SCAN then relaxed each glass's atoms and volume at 0 K. So fast a quench leaves more disorder than a real glass has, and the composition may really crystallise or unmix. VASP then calculated the cells in r²SCAN at one k-point, without spin. A cell counts as relaxed if no force is over 0.15 eV/Å. For the moduli, our DFT code relaxed the atoms of each cell further, to a tolerance of 0.01 eV/Å, in r²SCAN at one k-point, at VASP's volume and with spin treated as in VASP. In the cells that gave moduli, no atom moved by more than 0.07 Å. Our DFT code then relaxed the atoms again under each of six strains, at ±1%. A cell gives no moduli if an atom then moves by over 0.15 Å. The cells that stay elastic may be stiffer than the others. One k-point is coarse for a metal, so a finer mesh could move the moduli either way. The moduli are Voigt's averages, an upper bound. Neighbours are counted within the mean of their solid-angle shells, and their means are over the atoms. The mean bond length averages each kind of bond's median. The formation energy is from the elements' crystals and molecules, whose runs had their own cutoff and k-meshes, with no correction.", "check_against_measurements": {"summary": "Against measurements on amorphous metals, this method's mean error, and its root-mean-square error in a change, were: density 3% high and 9% (31 cases); Young's modulus 9% low and 17% (58 cases, and 2 with no value). Over amorphous materials of all sorts, they were 1% high and 2% for 50 bond lengths, and 1% high and 13% for 53 coordination numbers. No formation energy or thermal conductivity was compared. Magnetisations were compared almost only for alloys rich in Fe, Co and Ni. The spins start parallel, so a dilute alloy can keep a moment here and really be no ferromagnet, as Co₄₅Y₅₅ did, with 0.12 T. Moduli for which DFT relaxed the atoms under strain, as here, weren't compared with measurements. In those that were, a learned potential proposed how the atoms shift, which relaxes them less fully, and so gives stiffer values. So this record's method is probably further below measured moduli, on average, than that comparison shows.", "properties": {"density": {"bar": "missed, with an error in a change of 9%, against a bar of 5.5% and 80% for predicting no change", "least_change_taken_as_resolved": "10%"}, "Young's modulus": {"bar": "unchecked", "least_change_taken_as_resolved": "22%"}}}, "caution": "Some of these results are doubtful; see the notes after them.", "density_g_per_cm3": {"mean": 7.476, "standard_error": 0.004, "cells": 6}, "youngs_modulus_gpa": {"mean": 121.124, "standard_error": 3.487, "cells": 4}, "mean_coordination": {"mean": 11.893, "standard_error": 0.036, "cells": 6}, "mean_bond_length_angstrom": {"mean": 2.47, "standard_error": 0.003, "cells": 6}, "formation_energy_ev_per_atom": {"mean": -0.397, "standard_error": 0.002, "cells": 6}, "reuss_lower_bound_on_youngs_modulus_gpa": 105.053, "neighbours": {"Ni": {"Ni": {"number": 8.14, "median_distance_angstrom": 2.576}, "Si": {"number": 4.292, "median_distance_angstrom": 2.353}}, "Si": {"Ni": {"number": 9.554, "median_distance_angstrom": 2.353}, "Si": {"number": 1.14, "median_distance_angstrom": 2.75}}}, "notes_on_the_results": {"remarks": ["Cell 4 gave no elastic constants. An atom moved by over 0.15 Å under a strain of 1%, which doesn't count as elastic.", "Cell 5 gave no elastic constants. An atom moved by over 0.15 Å under a strain of 1%, which doesn't count as elastic.", "For Si–Si, over half of the pairs counted lie more than 0.4 Å beyond the sum of their covalent radii, so the figures may take in near contacts as well as bonds."]}, "run_times": ["tight r²SCAN relaxation in our DFT code, 6 runs (100 atoms): 24 to 43 s each on 16 vCPUs (AMD EPYC, Intel Xeon).", "r²SCAN relaxations in our DFT code at a strain of each sign, 27 runs (100 atoms): 35 to 146 s each on 16 vCPUs (AMD EPYC, Intel Xeon)."]}